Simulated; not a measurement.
{"formula": "Y3Rh2Sn", "space_group": "P4/mmm", "property": "plasma frequency and Fermi velocity", "method": {"name": "r²SCAN", "program": "The DFT code and BoltzTraP2 26.3.1", "known_error": "In our tests on 28 metals, its plasma frequencies missed the measured ones by 13% in the median and were mostly too high, most of all in the magnets Fe and FeSn, at 1.7 and 2.6 times the measured."}, "notes": ["BoltzTraP2 interpolated the bands from 945 irreducible k-points. The sums over the Fermi surface are at 300 K, without spin–orbit coupling. The plasma frequency is Drude's, unscreened. All electrons are taken to have one mean free path λ, which isn't calculated. Correlations that make electrons heavier are left out."], "values": {"plasma_frequency_eV": 4.33, "rms_fermi_velocity_1e5_m_per_s": 5.91, "resistivity_times_mean_free_path_1e-16_ohm_m2": 16.5, "lowest_plasma_frequency_eV": 4.13, "highest_plasma_frequency_eV": 4.42, "resistivity_times_mean_free_path_along_best_axis_1e-16_ohm_m2": 15.3, "resistivity_times_mean_free_path_along_worst_axis_1e-16_ohm_m2": 19.9}, "structure": {"cell": {"a": 3.406, "c": 11.471}, "sites": [["Y", "1a", 0, 0, 0], ["Y", "2g", 0, 0, 0.3008], ["Rh", "2h", 0.5, 0.5, 0.1534], ["Sn", "1d", 0.5, 0.5, 0.5]], "relaxed_in": "r²SCAN", "starting_structure": "a calculated one from the Alexandria database"}, "ground_state": {"method": "r²SCAN", "program": "dft", "energy_above_hull_meV_per_atom": 73, "magnetic_order": "none"}, "notes_on_the_results": {"notes": ["The plasma frequency is 4.42 eV in the ab plane and 4.13 along c, with a root mean square of 4.33. On their own k-mesh, these sums have 0.46 states per eV and atom at the Fermi level.", "The resistivity times λ is 15.3 × 10⁻¹⁶ Ω m² in the ab plane and 19.9 along c, with a harmonic mean of 16.5."]}, "run_times": {"this_property": ["r²SCAN single point with band energies, 2 runs (6 atoms, 324 k-points): 11 s (bands at 72 k-points) and 11 s (bands at 162 k-points) on 4 vCPUs (AMD EPYC).", "r²SCAN single point with band energies, 5 runs (6 atoms, 324 k-points): from 8 s (bands at 385 k-points) to 11 s (bands at 945 k-points) on 16 vCPUs (AMD EPYC), summing to 48 s.", "BoltzTraP2, band interpolation and Boltzmann transport, 4 runs (6 atoms, 5 bands): from 9 s (72 irreducible k-points) to 26 s (945 irreducible k-points) on 4 vCPUs (AMD EPYC), summing to 65 s.", "Together these used 19 vCPU-minutes."]}}